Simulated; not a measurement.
{"formula": "Y4Zn", "space_group": "C2/m", "property": "Bader charges", "method": {"name": "r²SCAN, with Bader's analysis of the density", "program": "our DFT code", "known_error": "In our tests on over 100 crystals, our DFT code's and VASP's mean charges of an element differed by 0.01 e in the median, and by about 0.3 e at most, in perchlorates, where our DFT code's match a calculation with all the electrons."}, "notes": ["Sites are numbered by element in the order of the structure's list, and are given only where an element's atoms differ by 0.05 e or more.", "A Bader charge is not an oxidation state: in a salt it's usually smaller, and in an alloy it also counts how the atoms share the space.", "Our own script averages the atoms' charges, and gives any maximum of the density on a bond between two like atoms of a non-metal or metalloid to those atoms.", "Electrons between the atoms, as in an electride, count as an atom's unless the density has a maximum there.", "The remaining notes are on the crystal's structure and ground state.", "The crystal's structure is within 0.1 Å of space group I4/m."], "caution": "The crystal's structure or ground state is in some doubt; see the notes after the results.", "values": {"mean_charges_e": {"Y": 0.58, "Zn": -2.12}, "charges_of_unlike_sites_e": {"Y1": 0.66, "Y2": 0.5}, "mean_basin_volumes_Å3": {"Y": 27.6, "Zn": 33.9}, "electrons_outside_the_atoms_per_formula_unit": 0.19}, "structure": {"cell": {"a": 12.68, "b": 3.616, "c": 8.963, "beta": 134.67}, "sites": [["Y", "4i", 0.0782, 0, 0.3429], ["Y", "4i", 0.2623, 0, 0.1857], ["Zn", "2b", 0, 0.5, 0]], "relaxed_in": "r²SCAN", "starting_structure": "a calculated one from the Alexandria database"}, "ground_state": {"method": "r²SCAN", "program": "our DFT code", "energy_above_hull_meV_per_atom": 26, "magnetic_order": "antiferromagnetic"}, "notes_on_the_results": {"notes": ["The density has maxima away from the nuclei, whose 0.19 electrons per formula unit belong to no atom.", "The remaining notes are on the crystal's structure and ground state.", "The crystal's relaxation began in space group C2/m with 10 atoms in the primitive cell, and ended within 0.03 Å of a smaller cell in that group.", "DFT often gives a metal weak moments that the real one lacks, so this one's may not be real."]}, "run_times": {"this_property": ["Our DFT code, r²SCAN single point with Bader charges (10 atoms, 300 k-points, spin-polarised): 2.0 min on 16 vCPUs (AMD EPYC)."]}}